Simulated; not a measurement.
{"material": "amorphous Nb₆₆Ti₂₁Ta₁₃ oxide", "family": "optical oxide films and glasses", "design": {"base": "Nb", "second": "Ti", "second_percent": 21, "third": "Ta", "third_percent": 13, "fourth": null, "fourth_percent": 0}, "nominal_atomic_percent": {"Nb": 19.44, "O": 70.54, "Ta": 3.83, "Ti": 6.19}, "method": "One cell of this glass, which learned potentials quenched from the melt and DFT then relaxed. One cell's values scatter about the glass's. Springs kept the hot anions from pairing. So fast a quench leaves more disorder than a real glass has, and the composition may really crystallise or unmix. VASP then calculated the cells in r²SCAN+rVV10 at one k-point, without spin. A cell counts as relaxed if no force is over 0.15 eV/Å. A learned potential proposes how the ions follow a strain or a field, and directions in which it slides are pinned. That can leave one cell's modulus a fifth too high. The moduli are Voigt's averages, an upper bound. Neighbours are counted within 1.32 times the cation's usual distance to its three nearest anions, and their means are over the cations. The mean bond length averages each kind of bond's median. The formation energy is from the elements' crystals and molecules, whose runs had their own cutoff and k-meshes, with no correction. The electrons' responses are plain r²SCAN's. The spectrum is of independent electrons on a finer mesh, with the empty bands raised by HSE06's shift. Tauc's line is fitted where α is 30,000 to 200,000 per cm, and no gap is given where it ends well below the cells' lowest transitions. The index is at 633 nm, from ε∞ in a finite field, with that spectrum's dispersion.", "check_against_measurements": {"summary": "Against measurements on dense films and bulk glasses of oxides and oxynitrides, this method's mean error, and its root-mean-square error in a change, were: density 1% low and 5% (45 cases); Young's modulus 18% low and 21% (29 cases); index 1% high and 3% (34 cases); dielectric constant κ 3% low and 37% (76 cases); Tauc gap 13% low and 23% (31 cases, and 1 with no value). Over amorphous materials of all sorts, they were 1% high and 2% for 50 bond lengths, and 1% high and 13% for 53 coordination numbers. No formation energy or thermal conductivity was compared.", "properties": {"density": {"bar": "met", "least_change_taken_as_resolved": "12%"}, "Young's modulus": {"bar": "missed, with an error in a change of 21% (23% among films), against a bar of 11% and 64% for predicting no change", "least_change_taken_as_resolved": "26%"}, "refractive index": {"bar": "missed, with an error in a change of 4.1% among films, against a bar of 3.5% and 19% for predicting no change", "least_change_taken_as_resolved": "7%"}, "dielectric constant κ": {"bar": "missed, with an error in a change of 37% (45% among films), against a bar of 15% and 90% for predicting no change", "least_change_taken_as_resolved": "57%"}, "Tauc gap": {"bar": "missed, with an error in a change of 23%, against a bar of 9% and 39% for predicting no change", "least_change_taken_as_resolved": "26%"}, "mean bond length": {"bar": "missed, with an error in a change of 2.7% among films, against a bar of 2% and 22% for predicting no change", "least_change_taken_as_resolved": "4%"}, "mean coordination number": {"bar": "missed, with an error in a change of 13% (15% among films), against a bar of 10% and 69% for predicting no change", "least_change_taken_as_resolved": "17%"}}}, "atoms_in_the_cell": {"Nb": 20, "O": 72, "Ta": 4, "Ti": 6}, "density_g_per_cm3": 4.531, "youngs_modulus_gpa": 74.124, "mean_coordination": 5.433, "mean_bond_length_angstrom": 1.944, "formation_energy_ev_per_atom": -2.933, "static_dielectric_constant": 24.606, "refractive_index": 2.163, "tauc_gap_ev": 4.165, "bulk_modulus_gpa": 47.555, "shear_modulus_gpa": 29.883, "electronic_dielectric_constant": 4.429, "hse06_gap_between_levels_at_gamma_ev": 4.222, "failures": [], "structure_from_the_learned_potential": {"cubic_cell_side_angstrom": 11.372, "positions_angstrom": {"Nb": [[3.705, 5.097, 5.63], [10.53, 5.071, 7.21], [0.446, 2.088, 10.738], [6.903, 0.378, 2.954], [7.649, 10.086, 6.236], [2.385, 7.909, 3.733], [5.419, 5.552, 10.521], [10.09, 2.22, 5.455], [1.759, 3.289, 7.566], [7.504, 3.488, 8.269], [8.311, 6.25, 1.466], [5.989, 8.853, 3.223], [5.868, 10.79, 11.022], [0.388, 5.178, 4.196], [0.81, 8.088, 0.306], [3.904, 8.646, 0.308], [2.27, 4.608, 0.251], [7.74, 7.083, 8.243], [9.222, 0.613, 8.435], [6.658, 2.11, 5.57]], "O": [[2.574, 11.336, 4.838], [4.331, 8.267, 3.745], [5.739, 1.016, 10.185], [9.638, 10.313, 0.692], [7.495, 11.356, 7.597], [10.678, 2.316, 0.917], [0.051, 8.769, 1.824], [5.076, 1.035, 5.659], [11.358, 2.952, 6.967], [5.38, 5.893, 5.502], [10.067, 0.593, 6.781], [2.617, 2.093, 6.438], [2.839, 6.748, 5.2], [9.361, 2.354, 3.727], [4.317, 6.872, 0.172], [8.327, 7.538, 9.862], [1.734, 4.355, 5.095], [7.158, 8.669, 7.492], [8.007, 6.736, 5.428], [5.538, 9.183, 1.31], [5.806, 6.643, 9.195], [5.376, 10.912, 3.225], [1.426, 11.323, 2.4], [3.962, 11.101, 0.672], [6.443, 3.901, 9.963], [1.247, 9.129, 4.534], [8.036, 1.987, 9.469], [11.087, 6.48, 5.543], [6.906, 7.225, 2.97], [8.412, 2.404, 6.668], [1.459, 6.309, 0.418], [3.355, 4.591, 7.34], [11.188, 4.127, 2.824], [0.255, 1.306, 4.797], [7.615, 0.453, 4.941], [3.629, 4.712, 10.36], [7.132, 3.899, 5.076], [5.649, 4.942, 2.977], [6.052, 2.809, 7.269], [0.813, 5.131, 7.944], [10.384, 10.553, 3.581], [3.172, 4.486, 1.978], [6.409, 9.342, 5.051], [9.599, 10.369, 9.183], [1.783, 2.424, 9.136], [5.346, 2.988, 0.882], [7.216, 5.264, 7.751], [9.41, 4.174, 8.369], [0.688, 4.038, 10.808], [8.399, 5.111, 3.055], [2.679, 8.464, 1.886], [6.809, 0.652, 1.061], [9.644, 7.835, 3.558], [9.528, 6.757, 7.516], [1.262, 0.467, 11.263], [10.197, 4.231, 5.373], [8.829, 7.999, 1.043], [1.229, 6.518, 3.154], [9.604, 5.113, 0.871], [2.374, 2.569, 0.488], [3.456, 1.749, 2.865], [4.168, 3.481, 4.637], [4.754, 9.465, 10.19], [6.215, 2.155, 3.49], [10.825, 8.241, 10.488], [8.071, 2.912, 0.975], [9.315, 9.347, 5.931], [7.435, 10.012, 10.549], [6.807, 5.837, 0.433], [2.208, 8.962, 10.785], [7.801, 10.01, 2.821], [10.6, 1.555, 9.471]], "Ta": [[6.945, 5.578, 4.332], [2.633, 0.842, 1.238], [0.79, 10.998, 4.085], [4.656, 3.427, 2.58]], "Ti": [[9.673, 9.398, 2.32], [9.599, 7.609, 5.286], [6.81, 2.351, 11.212], [9.163, 9.239, 10.71], [9.628, 3.39, 1.929], [3.495, 1.478, 4.954]]}}, "structure_relaxed_by_dft": {"cubic_cell_side_angstrom": 11.379, "positions_angstrom": {"Nb": [[3.698, 5.096, 5.632], [10.522, 5.082, 7.213], [0.442, 2.088, 10.766], [6.928, 0.392, 2.943], [7.658, 10.09, 6.247], [2.372, 7.917, 3.715], [5.448, 5.527, 10.579], [10.104, 2.216, 5.463], [1.749, 3.28, 7.567], [7.521, 3.486, 8.275], [8.338, 6.289, 1.505], [5.988, 8.875, 3.223], [5.859, 10.81, 11.012], [0.376, 5.174, 4.199], [0.831, 8.112, 0.319], [3.919, 8.642, 0.3], [2.27, 4.621, 0.261], [7.731, 7.091, 8.27], [9.239, 0.631, 8.439], [6.669, 2.111, 5.576]], "O": [[2.572, 11.336, 4.834], [4.324, 8.275, 3.711], [5.738, 1.04, 10.177], [9.648, 10.357, 0.692], [7.496, 11.377, 7.587], [10.68, 2.317, 0.924], [0.045, 8.78, 1.843], [5.087, 1.033, 5.635], [11.36, 2.928, 6.953], [5.385, 5.887, 5.515], [10.069, 0.585, 6.767], [2.618, 2.092, 6.435], [2.848, 6.741, 5.162], [9.361, 2.369, 3.722], [4.333, 6.866, 0.193], [8.333, 7.574, 9.878], [1.732, 4.353, 5.098], [7.164, 8.671, 7.482], [8.026, 6.73, 5.442], [5.538, 9.201, 1.308], [5.844, 6.62, 9.247], [5.396, 10.934, 3.222], [1.433, 11.308, 2.409], [3.966, 11.116, 0.656], [6.474, 3.899, 9.978], [1.231, 9.124, 4.536], [8.051, 1.981, 9.488], [11.078, 6.493, 5.55], [6.91, 7.23, 2.997], [8.421, 2.398, 6.681], [1.471, 6.331, 0.404], [3.348, 4.587, 7.337], [11.203, 4.126, 2.822], [0.256, 1.317, 4.782], [7.63, 0.463, 4.931], [3.656, 4.695, 10.397], [7.144, 3.89, 5.083], [5.641, 4.943, 2.998], [6.061, 2.801, 7.272], [0.804, 5.122, 7.944], [10.379, 10.556, 3.592], [3.165, 4.485, 1.99], [6.422, 9.361, 5.04], [9.585, 10.378, 9.171], [1.775, 2.434, 9.147], [5.364, 3.017, 0.879], [7.233, 5.258, 7.764], [9.423, 4.143, 8.369], [0.685, 4.046, 10.836], [8.404, 5.103, 3.075], [2.663, 8.471, 1.865], [6.801, 0.656, 1.04], [9.617, 7.793, 3.506], [9.519, 6.738, 7.563], [1.244, 0.448, 11.285], [10.208, 4.244, 5.375], [8.828, 8.043, 1.029], [1.223, 6.518, 3.148], [9.613, 5.14, 0.897], [2.36, 2.57, 0.509], [3.461, 1.743, 2.868], [4.167, 3.476, 4.639], [4.775, 9.458, 10.191], [6.214, 2.156, 3.475], [10.842, 8.279, 10.517], [8.086, 2.908, 0.99], [9.319, 9.34, 5.923], [7.438, 10.04, 10.565], [6.834, 5.831, 0.477], [2.227, 8.974, 10.785], [7.805, 10.021, 2.806], [10.615, 1.562, 9.472]], "Ta": [[6.942, 5.583, 4.337], [2.623, 0.837, 1.238], [0.783, 10.999, 4.096], [4.653, 3.423, 2.585]], "Ti": [[9.679, 9.424, 2.299], [9.602, 7.615, 5.245], [6.817, 2.343, 11.214], [9.167, 9.259, 10.713], [9.614, 3.392, 1.95], [3.494, 1.473, 4.947]]}}, "run_times": ["melt and quench on the learned potential PET-MAD-S 1.6 (with VASP's single points, to correct its pressure), 6 runs (98 to 102 atoms): 8,943 to 10,201 s each on 4 vCPUs (AMD EPYC).", "r²SCAN+rVV10 relaxation in VASP, 6 runs (98 to 102 atoms): 450 to 1,408 s each on 16 vCPUs (AMD EPYC).", "r²SCAN response to a field in VASP, 4 runs (98 to 102 atoms): 1,976 to 4,496 s each on 16 vCPUs (AMD EPYC, Intel Xeon).", "r²SCAN response to a field in VASP (again, by damped steps, as the Born charges had missed their sum rule), 3 runs (102 atoms): 3,196 to 7,719 s each on 16 vCPUs (AMD EPYC, Intel Xeon).", "r²SCAN+rVV10 force constants in VASP, 4 runs (98 to 102 atoms): 721 to 1,144 s each on 16 vCPUs (AMD EPYC).", "r²SCAN+rVV10 elastic constants in VASP, 5 runs (102 atoms): 966 to 1,979 s each on 16 vCPUs (AMD EPYC, Intel Xeon).", "HSE06 levels in VASP, 4 runs (98 to 102 atoms): 207 to 313 s each on 16 vCPUs (AMD EPYC, Intel Xeon).", "r²SCAN optical spectrum in VASP, 4 runs (98 to 102 atoms): 556 to 1,155 s each on 16 vCPUs (AMD EPYC, Intel Xeon).", "r²SCAN+rVV10 elastic constants in VASP, with no result: 1,213 s on 16 vCPUs (AMD EPYC)."]}